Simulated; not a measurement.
{"property": "XPS core-level shifts at a defect", "host": "crystalline InGaZnO₄, with Ga and Zn ordered in rows", "formula": "InGaZnO4", "space_group": "P2/m", "defect": "an interstitial F next to an interstitial F", "symbol": "F_i–F_i(0)", "charge": 0, "series": ["Core-level shifts of F in crystalline InGaZnO₄, with Ga and Zn ordered in rows", "Core-level shifts of the host's atoms around an interstitial guest next to an interstitial F in crystalline InGaZnO₄, with Ga and Zn ordered in rows"], "method": "Every value is calculated by DFT, and not measured, in the plane-wave PAW program VASP 6.6.1. The cell has 168 sites, on a lattice from r²SCAN in our DFT code, with one mean-value k-point, a cutoff of 410 eV, a finer grid for the density than usual and the PAW files F, Ga_d_GW, In_d, O and Zn. The start is the lowest state of this charge in an earlier search of many sites, shapes and spins, in r²SCAN and HSE06. Its relaxation is in the meta-GGA r²SCAN, as a closed shell. That state's bonds, charges and core levels are used to choose at most three atoms, within 5.5 Å of the defect. On that structure, r²SCAN, the screened hybrid HSE06 and the GGA PBEsol give each one's binding energy as the difference of two total energies (ΔSCF), without and with a whole core hole. Its electron leaves the cell, the valence electrons relax, and the atoms and the other core electrons are held. The hole has no spin, and there is no spin–orbit coupling. Such an energy holds a constant of the PAW file, so only its shift is given, from a reference in the same supercell. Our own code aligns each cell with the perfect one by its far atoms' core levels, and takes out the potential of a charged defect's images, as Kumagai and Oba's point charges (Phys. Rev. B 89, 195205) in the crystal's calculated static permittivity. Bader charges are from critic2, with the smooth valence density summed in the whole density's basins, so they can differ from all-electron ones. The warm-ups start from neutral atoms' density, which in a charged cell draws a harmless warning from VASP's mixer (BRMIX).", "definitions": "A positive shift is to a higher binding energy. It's that between two peaks of one sample, with one Fermi level, in the limit of few defects. A defect that moves the Fermi level also moves all the peaks together, which isn't counted. A charged defect's own potential is counted, with no screening by free carriers or by a nearby defect of the other sign. The initial-state part is from the Kohn–Sham core level in the ground state, and the screening part is the rest, which is negative where the electrons screen the hole better than at the reference. The final state is the one that an SCF with a closed shell reached, and there are no satellites, widths or intensities. Few atoms lie beside a dilute defect, so a shift doesn't show that its peak could be seen. A small v is a vacancy.", "lab_check": "This method missed its lab check, whose mark was a mean miss of 25%. On 36 shifts of a host's atom with one or two known bonds changed, r²SCAN's mean miss was 0.63 eV, or 56% of the measured shifts' mean size (59% in HSE06 and 52% in PBEsol). Of the 34 that were measured at 0.3 eV or more, it gave 33 the right sign and 1 almost no shift, but it gave the smaller shift of Si–H in silicon the wrong sign. All are lines of O, C, Si, Ge or As, so no metal's line was checked, and none was measured at a lone defect in a bulk crystal. They are of the same bond at a surface, at an interface or in a film, where its strain, screening and charge differ. Our shift was too large in 13 of the 14 where our defect was charged (mostly O–H), and too small in 15 of the 22 where it was neutral. On 6 shifts between two forms of a guest, mostly in heavily doped or implanted samples, r²SCAN's mean miss was 2.55 eV (89%), with every sign right. Most of that miss is from two shifts in SiO₂ between forms of opposite charge, which it made about 2.5 times too large.", "known_error": "In our tests in r²SCAN, a cell about twice as large moved 35 shifts at 16 charged defects by a mean 0.02 eV (1.5% of their mean size) and at most 0.08, and 12 shifts at 6 neutral ones by a mean 0.04 eV (6%) and at most 0.15, at a deep defect in silicon. A cutoff of 600 eV with harder PAW files for the light elements moved 20 shifts by a mean 0.01 eV (0.7%). Like atoms' core levels in the perfect cells differ by up to 0.04 eV, and mostly by under 0.01, so a shift of under 0.1 eV means little. Searching 61 defects again, with three times the random moves, found a lower state at 7 of their 183 stable charges (4%).", "lines": [{"line": "F 1s", "atom": "F1", "which": "the defect's own F", "neighbours_in_r²SCAN": "1 Ga at 1.90 Å, 2 Zn at 1.93 to 2.38 Å and 1 F at 2.42 Å", "Bader_charge_in_r²SCAN_e": -0.79, "against": "the line of F_O(+1) in the same crystal", "shift_eV": {"r²SCAN": -1.06, "HSE06": -1.1, "PBEsol": -0.92}, "agreement_between_methods": "The three methods agree on the sign. They span 0.18 eV, or 18% of their mean size.", "parts_in_r²SCAN_eV": {"initial_state": -1.45, "screening": 0.39}, "alignment_and_images_included_in_r²SCAN_eV": -0.2, "reference_sites_in_r²SCAN": [{"neighbours": "1 Zn at 2.15 Å, 3 In at 2.29 to 2.31 Å and 1 O at 2.78 Å", "Bader_charge_e": -0.81}]}, {"line": "F 1s", "atom": "F3", "which": "the defect's own F", "neighbours_in_r²SCAN": "2 Ga at 1.92 to 1.94 Å, 1 Zn at 2.30 Å, 1 F at 2.42 Å and 4 O at 2.43 to 2.47 Å", "Bader_charge_in_r²SCAN_e": -0.79, "against": "the line of F_O(+1) in the same crystal", "shift_eV": {"r²SCAN": -1.23, "HSE06": -1.26, "PBEsol": -1.08}, "agreement_between_methods": "The three methods agree on the sign. They span 0.18 eV, or 15% of their mean size.", "parts_in_r²SCAN_eV": {"initial_state": -1.65, "screening": 0.42}, "alignment_and_images_included_in_r²SCAN_eV": -0.2, "reference_sites_in_r²SCAN": [{"neighbours": "1 Zn at 2.15 Å, 3 In at 2.29 to 2.31 Å and 1 O at 2.78 Å", "Bader_charge_e": -0.81}]}, {"line": "O 1s", "atom": "O2", "which": "part of the defect itself, on no site of O's own or sharing one", "neighbours_in_r²SCAN": "1 O at 1.47 Å, 1 Ga at 1.94 Å and 1 Zn at 1.95 Å", "Bader_charge_in_r²SCAN_e": -0.69, "against": "the mean line of O's sites in the perfect crystal", "note": "With the hole the lowest empty level lies only 0.12 eV in PBEsol above the highest filled one, at this k-point. So some charge may have fallen towards that hole, or another final state may lie close by, and this shift is less sure.", "shift_eV": {"r²SCAN": 1.99, "HSE06": 2.13, "PBEsol": 1.87}, "agreement_between_methods": "The three methods agree on the sign. They span 0.26 eV, or 13% of their mean size.", "parts_in_r²SCAN_eV": {"initial_state": 1.61, "screening": 0.38}, "alignment_and_images_included_in_r²SCAN_eV": 0.06, "reference_sites_in_r²SCAN": [{"share": 0.25, "neighbours": "2 Ga at 1.88 to 2.15 Å and 2 Zn at 1.97 to 1.98 Å", "Bader_charge_e": -1.3, "shift_from_the_mean_eV": 0.07}, {"share": 0.25, "neighbours": "2 Ga at 1.89 to 1.90 Å and 2 Zn at 1.99 to 2.34 Å", "Bader_charge_e": -1.3, "shift_from_the_mean_eV": 0.27}, {"share": 0.25, "neighbours": "1 Zn at 1.98 Å and 3 In at 2.15 to 2.17 Å", "Bader_charge_e": -1.28, "shift_from_the_mean_eV": -0.24}, {"share": 0.25, "neighbours": "1 Ga at 1.94 Å and 3 In at 2.21 to 2.23 Å", "Bader_charge_e": -1.3, "shift_from_the_mean_eV": -0.1}]}], "structure_in_r²SCAN": {"shape": "One F lies between the sites, with 1 Ga at 1.90 Å, 2 Zn at 1.93 to 2.38 Å and 1 F at 2.42 Å. One O lies between the sites, with 1 O at 1.47 Å, 1 Ga at 1.94 Å and 1 Zn at 1.95 Å. One F lies between the sites, with 2 Ga at 1.92 to 1.94 Å, 1 Zn at 2.30 Å, 1 F at 2.42 Å and 4 O at 2.43 to 2.47 Å. A 4-fold site of O is empty, 1.21 Å from the F, 1.77 Å from the O and 1.54 Å from the F. Of the host's other atoms, these have drawn apart: Zn–O from 1.98 to 2.63 Å. The empty site of O is of kind 2 of 4, which has 2 Ga at 1.89 to 1.90 Å and 2 Zn at 1.99 to 2.34 Å in the perfect crystal.", "largest_force_eV_per_Å": 0.02, "triplet_above_the_closed_shell_at_this_structure_and_k_point_eV": 2.65, "nearest_and_most_shifted_atoms": {"columns": "atom, x, y and z (Å from the defect's middle), Bader charge (e), and initial-state shift (eV; F 1s, Ga 2p, In 3d, O 1s and Zn 2p) from its own site in the perfect crystal, or for one of the defect's own atoms from its reference", "rows": ["F1 0.281 1.367 -0.093 -0.79 -1.45", "O2 0.534 -0.991 1.105 -0.69 +1.61", "F3 -1.021 -0.541 -0.815 -0.79 -1.65", "O4 0.268 -2.011 2.137 -0.73 +1.80", "Ga5 -1.592 1.268 -0.423 +2.02 -0.16", "Ga6 0.229 -1.968 -0.538 +1.95 +0.15", "Zn7 2.174 1.364 -0.489 +1.34 +0.17", "Zn8 0.283 0.622 2.165 +1.35 +0.22", "Zn9 -2.989 -1.668 -0.456 +1.37 -0.08", "O10 -1.456 1.269 -2.372 -1.28 -0.13", "O11 0.349 -1.791 -2.398 -1.29 +0.18", "O12 -3.192 0.306 -0.046 -1.29 -0.27", "O13 -1.330 -2.848 0.018 -1.29 +0.07", "O14 -1.513 1.195 1.713 -1.30 -0.01", "O15 -1.552 3.159 -0.179 -1.29 -0.23", "O16 2.049 3.263 -0.070 -1.30 -0.16", "In17 0.231 0.211 -3.421 +1.95 +0.20", "O18 -4.709 1.223 1.922 -1.31 -0.19"]}, "references": {"F_O(+1)": "One F lies on a 4-fold site of O, with 1 Zn at 2.15 Å, 3 In at 2.29 to 2.31 Å and 1 O at 2.78 Å. The site of O that holds F is of kind 3 of 4, which has 1 Zn at 1.98 Å and 3 In at 2.15 to 2.17 Å in the perfect crystal."}, "primitive_cell_Å": ["6.6346 0.0248 0.0275", "-1.6479 2.8543 0.0000", "1.6985 0.9806 8.6074"], "supercell_matrix": [[-2, -3, 1], [0, 3, -1], [-1, -3, -1]], "nearest_image_Å": 13.2}, "run_times": ["r²SCAN relaxation in VASP, with core levels and a triplet's single point, 2 runs (168 to 170 atoms): 2,572 to 3,416 s each on 16 vCPUs (AMD EPYC).", "r²SCAN relaxation of the perfect cell in VASP, with core levels (168 atoms): 1,183 s on 16 vCPUs (AMD EPYC).", "r²SCAN single point in VASP, and its Bader charges in critic2, 3 runs (168 to 170 atoms): 760 to 1,055 s each on 16 vCPUs (AMD EPYC, Intel Xeon).", "r²SCAN single points without a core hole and with each, in VASP, from a semilocal warm-up, 3 runs (168 to 170 atoms): 1,199 to 3,334 s each on 16 vCPUs (AMD EPYC, Intel Xeon).", "HSE06 single point without a core hole, in VASP, from a semilocal warm-up, 3 runs (168 to 170 atoms): 3,190 to 3,777 s each on 16 vCPUs (AMD EPYC, Intel Xeon).", "HSE06 single point with a core hole, in VASP, from a semilocal warm-up, 8 runs (168 to 170 atoms): 2,747 to 4,264 s each on 16 vCPUs (AMD EPYC, Intel Xeon).", "PBEsol single points without a core hole and with each, in VASP, from a semilocal warm-up, 3 runs (168 to 170 atoms): 424 to 3,202 s each on 16 vCPUs (AMD EPYC).", "PBEsol single point without a core hole, in VASP, from a semilocal warm-up (168 atoms): 293 s on 16 vCPUs (AMD EPYC)."]}